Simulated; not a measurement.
{"formula": "CaRhCuGe2", "space_group": "I-4m2", "property": "electric field gradients and quadrupole couplings", "method": {"name": "r²SCAN", "program": "dft", "known_error": "In our tests on 74 crystals, 83 quadrupole couplings of various elements lay typically 10% from the measured ones, and within 25% four times in five, though small ones can be far off."}, "notes": ["The gradients are for atoms at rest. Vzz is the tensor's principal value of largest size. A coupling is the size of eQVzz/h, for the isotope's tabulated quadrupole moment Q (Stone, IAEA, INDC(NDS)-0833, 2021)."], "caution": "Some of these results are doubtful; see the notes after them.", "values": {"sites": {"Ca": {"Vzz_1e21_V_per_m2": -0.6, "asymmetry": 0.0, "isotope": "43Ca", "quadrupole_coupling_size_MHz": 0.592, "highest_NQR_line_MHz": 0.127}, "Rh": {"Vzz_1e21_V_per_m2": -3.13, "asymmetry": 0.0}, "Cu": {"Vzz_1e21_V_per_m2": 1.99, "asymmetry": 0.0, "Vzz_axis": "along c", "isotope": "63Cu", "quadrupole_coupling_size_MHz": 10.6, "highest_NQR_line_MHz": 5.29}, "Ge": {"Vzz_1e21_V_per_m2": -5.81, "asymmetry": 0.99, "isotope": "73Ge", "quadrupole_coupling_size_MHz": 27.6, "highest_NQR_line_MHz": 4.21}}}, "structure": {"cell": {"a": 4.131, "c": 10.343}, "sites": [["Ca", "2a", 0, 0, 0], ["Rh", "2c", 0, 0.5, 0.25], ["Cu", "2d", 0, 0.5, 0.75], ["Ge", "4e", 0, 0, 0.3759]], "relaxed_in": "r²SCAN", "starting_structure": "a calculated one from the Alexandria database"}, "ground_state": {"method": "r²SCAN", "program": "dft", "energy_above_hull_meV_per_atom": 74, "magnetic_order": "none"}, "notes_on_the_results": {"notes": ["By Löwdin's projections, Cu's d orbitals hold 9.69 electrons, and dxy + dx²−y² − (dxz + dyz)/2 − dz² is 0.00, with z along the axis of Vzz. These counts move charge from anions to cations, so they compare only between sites with like neighbours, and to about 0.03 electron. A positive imbalance makes Vzz more positive, but uneven p orbitals, which aren't counted, often outweigh it.", "At Ca, Rh and Ge, a coarser mesh of k-points may change the gradient by up to a quarter, or by 0.04 × 10²¹ V/m² where it is small.", "Where the asymmetry is near 1, Vzz's sign and axis say little."]}, "run_times": {"this_property": ["r²SCAN single point with electric field gradients, 2 runs (5 atoms): 24 s (2,048 k-points) and 36 s (4,608 k-points) on 4 vCPUs (AMD EPYC).", "r²SCAN single point (5 atoms, 972 k-points): 19 s on 4 vCPUs (AMD EPYC).", "Together these used 5.3 vCPU-minutes."]}}